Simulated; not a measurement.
{"formula": "YbB6", "space_group": "Pm-3m", "property": "sound speeds, the Debye temperature, and rough estimates of the thermal conductivity", "method": {"name": "Christoffel's equation for sound, starting from the crystal as relaxed in BEEF-vdW", "program": "VASP 6.6.1", "run_in": "BEEF-vdW", "by_quantity": ["Debye temperature, longitudinal speed of sound, transverse speed of sound: BEEF-vdW, from the elastic constants"], "in_general": "The elastic constants, from strained cells in the ground state's own method, give the speeds and the Debye temperature. Cahill's model gives the conductivity of a glass, and Slack's formula a rough one for the crystal, with no scattering calculated and the anharmonicity guessed from Poisson's ratio. In our test on 51 measured crystals, with r²SCAN's elastic constants, Slack's was typically off by a factor of 2.6, either way. The ground state's own program gives the stresses. Our own scripts fit the elastic constants to them, and apply the published formulas."}, "values": {"longitudinal_sound_speed_of_a_polycrystal_in_km/s": 6.79, "shear_sound_speed_of_a_polycrystal_in_km/s": 3.82, "Debye_mean_of_the_sound_speeds_in_km/s": 3.88, "highest_sound_speed_in_any_direction_in_km/s": 8.79, "lowest_sound_speed_in_any_direction_in_km/s": 2.59, "acoustic_impedance_of_a_polycrystal_in_MRayl": 38.0, "Debye_temperature_from_the_elastic_constants_in_K": 534, "least_lattice_thermal_conductivity_at_300_K_by_Cahill's_model_in_W/(m_K)": 1.37, "lattice_thermal_conductivity_at_300_K_by_Slack's_formula_in_W/(m_K)": null}, "structure": {"cell": {"a": 4.132}, "sites": [["Yb", "1a", 0, 0, 0], ["B", "6f", 0.2004, 0.5, 0.5]], "relaxed_in": "BEEF-vdW", "starting_structure": "a calculated one from the Materials Project"}, "notes_on_the_results": {"notes": ["Sound, from the elastic constants by VASP's BEEF-vdW: in a polycrystal 6.79 km/s lengthwise and 3.82 in shear, from a bulk modulus of 149 GPa, a shear modulus of 81.6 GPa and a density of 5.60 g/cm³. Its acoustic impedance is 38.0 MRayl.", "The three waves' speeds in km/s are 8.79, 2.59 and 2.59 along a. Over all directions they range from 2.59 to 8.79.", "Debye temperature: 534 K, from a mean speed of 3.88 km/s, which is over the single crystal's directions and weights the slowest waves most.", "Cahill's model gives 1.37 W/(m K) at 300 K for the conductivity that its lattice would have as a glass, which is roughly the least that it could have.", "In BEEF-vdW it is a metal, whose electrons carry and scatter heat, so Slack's estimate is left out."]}, "run_times": {"this_calculation": ["The learned potential PET-OMat, finite-difference Hessian to precondition DFT's relaxation, 2 runs (7 atoms): 9 to 10 s each on 4 vCPUs (Intel Xeon).", "VASP, BEEF-vdW relaxation in a fixed cell for the elastic constants, 2 runs (7 atoms, 16×16×16 k-mesh, 4 steps): 7.2 to 8.4 min each on 16 vCPUs.", "Together these used 4.2 vCPU-hours."]}}